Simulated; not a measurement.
{"formula": "Nd5Mn2O12", "space_group": "C2/m", "property": "band gap", "method": {"name": "HSE06, without phonons or spin–orbit coupling", "program": "our DFT code", "known_error": "In our tests HSE06 and r²SCAN disagreed on which magnets are half-metals, as on Co₂MnSi and Co₂FeSi, and we have no test of one spin's gap against measurement."}, "notes": ["HSE06 exaggerates a metal's splitting of the spins, and can make a half-metal of one that really has no such gap, or no moments.", "The calculation keeps the crystal's symmetry, so it could miss a gap that needs orbitals or charges to order, or atoms to pair.", "The remaining notes are on the crystal's structure and ground state.", "Nd is calculated as trivalent, with its 4f electrons held in the core, so their moment and levels are left out. Its PAW file is pslibrary's, regenerated with an added f projector that was set by agreement with VASP.", "r²SCAN+U can choose the wrong magnetic order, or give one to a crystal that really has none."], "caution": "The crystal's structure or ground state is in some doubt; see the notes after the results.", "structure": {"cell": {"a": 12.688, "b": 5.864, "c": 7.53, "beta": 107.09}, "sites": [["Nd", "2a", 0, 0, 0], ["Nd", "4i", 0.3069, 0, 0.6632], ["Nd", "4i", 0.3086, 0, 0.1451], ["Mn", "4h", 0, 0.2443, 0.5], ["O", "4i", 0.0008, 0, 0.6685], ["O", "4i", 0.4994, 0, 0.6678], ["O", "8j", 0.1541, 0.2494, 0.0783], ["O", "8j", 0.1548, 0.2566, 0.5759]], "relaxed_in": "r²SCAN+U (U = 1.7 eV on Mn)", "starting_structure": "a guess, made by putting other elements into another crystal's structure, and relaxing or resizing it with learned potentials"}, "values": {"band_gap_eV": 0.0, "gap_of_one_spin_eV": 4.04, "sizes_of_the_largest_moments_within_atomic_spheres_μB": {"Mn": 2.63, "O": 0.18}}, "ground_state": {"method": "r²SCAN+U", "program": "our DFT code", "energy_above_hull_meV_per_atom": 0, "band_gap_eV": 0.0, "magnetic_order_without_4f_moments": "ferromagnetic"}, "notes_on_the_results": {"notes": ["It is a half-metal in HSE06: the minority spin has a gap of 4.04 eV, with the Fermi level about 0.3 eV above the gap's lower edge.", "In r²SCAN+U it is a half-metal too.", "The remaining notes are on the crystal's structure and ground state.", "The crystal comes out as a metal with its U, which suits insulators: a U favours moments, and an order of charges or orbitals that would open a gap can be missed."]}, "run_times": {"this_property": ["Our DFT code, HSE06 single point with band energies (19 atoms, 75 k-points, bands at 11 k-points, spin-polarised): 26 min on 16 vCPUs (Intel Xeon).", "Our DFT code, HSE06 single point with band energies (19 atoms, 75 k-points, bands at 11 k-points, spin-polarised): 18 min on 32 vCPUs (Intel Xeon).", "Our DFT code, PBEsol+U single point, 6 runs (19 atoms, 15 k-points, spin-polarised): 18 to 37 s each on 4 vCPUs (Intel Xeon), summing to 2.6 min.", "Our DFT code, PBEsol+U search for the lowest filling of the orbitals (19 atoms, 15 k-points, spin-polarised, light settings): 17 s on 4 vCPUs (Intel Xeon).", "Together these used 17 vCPU-hours."]}}